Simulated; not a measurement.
{"series": "recombinative desorption, as the site changes (reaction: Br* + H* → HBr(g); crystal: Si; face: (001)-2×1; cover of the other sites: H)", "what_changes": "the site", "about": "These values are gathered from the members' own records, and the series may have further members that aren't given here. A pair of members is compared in the methods that have both. The methods disagree on it if two put it in opposite orders, each by more than any stated margin, and it's otherwise too close to tell if one is within that margin. Signs are counted likewise. A percentage is null where the mean size is within the margin. Agreement between methods doesn't show that they're right.", "quantities": [{"quantity": "the barrier from the lowest earlier minimum on the surface to the saddle, in eV", "methods_and_checks": [{"for": ["at neighbouring atoms of two dimers in one row (Si–Br and Si–H)"], "about": "Plane-wave PAW DFT on slabs in the DFT code, with no zero-point terms. A learned potential proposed the structures, r²SCAN+rVV10 converged them, and any other method is a single point on those. This sort of step missed our check against measurements. Against 6 measured barriers to the desorption of H₂ from Si, Ge and diamond, and of HCl and HBr from Ge, with zero-point terms added and the lowest of our mechanisms for each, r²SCAN+rVV10 was off by 0.33 eV on average (15% of their mean size), and too high in 4. On the same structures the error was 0.34 eV (15%) in HSE06-D3(BJ), 0.43 eV (19%) in rev-vdW-DF2, 0.49 eV (21%) in RPBE. Of 8 differences over 0.3 eV between those cases, r²SCAN+rVV10 had the right sign in 8, and was off by 0.63 eV (39%) on average. Most of the references rest on desorption peaks with an assumed prefactor, and are uncertain by about 15%. The largest misses, on diamond, are each for one mechanism. RPBE has no dispersion term, so can put a state that dispersion binds, as it does a large adsorbed molecule, far too high. The methods' agreement is therefore also counted without it."}, {"for": ["at the two atoms of one dimer (Si–Br and Si–H)"], "about": "Plane-wave PAW DFT on slabs in the DFT code, with no zero-point terms. A learned potential proposed the structures, r²SCAN+rVV10 converged them, and any other method is a single point on those. This sort of step missed our check against measurements. Against 6 measured barriers to the desorption of H₂ from Si, Ge and diamond, and of HCl and HBr from Ge, with zero-point terms added and the lowest of our mechanisms for each, r²SCAN+rVV10 was off by 0.33 eV on average (15% of their mean size), and too high in 4. On the same structures the error was 0.34 eV (15%) in HSE06-D3(BJ), 0.43 eV (19%) in rev-vdW-DF2, 0.49 eV (21%) in RPBE. Of 8 differences over 0.3 eV between those cases, r²SCAN+rVV10 had the right sign in 8, and was off by 0.63 eV (39%) on average. Most of the references rest on desorption peaks with an assumed prefactor, and are uncertain by about 15%. The largest misses, on diamond, are each for one mechanism. RPBE has no dispersion term, so can put a state that dispersion binds, as it does a large adsorbed molecule, far too high. The methods' agreement is therefore also counted without it. A value “on a cluster” is a hybrid's on the slab, corrected to the named method on a cluster that is cut from it, and so isn't independent of that hybrid's."}], "members": [{"member": "at neighbouring atoms of two dimers in one row (Si–Br and Si–H)", "r²SCAN+rVV10": 2.91, "HSE06-D3(BJ)": 3.01, "rev-vdW-DF2": 2.71, "RPBE": 2.68}, {"member": "at the two atoms of one dimer (Si–Br and Si–H)", "note": "Its own record lists a doubt.", "r²SCAN+rVV10": 3.01, "HSE06-D3(BJ)": 2.96, "rev-vdW-DF2": 2.79, "RPBE": 2.68}], "agreement": {"margin": 0.03, "all methods but RPBE": {"on_each_member's_sign": {"agree": 2, "disagree": 0}, "on_each_pair's_order": {"agree": 0, "disagree": 1}}, "all methods": {"on_each_member's_sign": {"agree": 2, "disagree": 0}, "on_each_pair's_order": {"agree": 0, "disagree": 1}}, "HSE06-D3(BJ) against r²SCAN+rVV10": {"on_each_member's_sign": {"agree": 2, "disagree": 0}, "on_each_pair's_order": {"agree": 0, "disagree": 1}, "mean_difference": 0.025, "mean_absolute_difference_as_percent_of_the_mean_size": 2.5, "mean_absolute_difference_in_changes_between_members_as_percent_of_their_mean_size": 150.0}, "rev-vdW-DF2 against r²SCAN+rVV10": {"on_each_member's_sign": {"agree": 2, "disagree": 0}, "on_each_pair's_order": {"agree": 1, "disagree": 0}, "mean_difference": -0.21, "mean_absolute_difference_as_percent_of_the_mean_size": 7.1, "mean_absolute_difference_in_changes_between_members_as_percent_of_their_mean_size": 20.0}, "RPBE against r²SCAN+rVV10": {"on_each_member's_sign": {"agree": 2, "disagree": 0}, "on_each_pair's_order": {"agree": 0, "disagree": 0, "too_close_to_tell": 1}, "mean_difference": -0.28, "mean_absolute_difference_as_percent_of_the_mean_size": 9.5, "mean_absolute_difference_in_changes_between_members_as_percent_of_their_mean_size": 100.0}}}, {"quantity": "the largest rise on the whole way from the reactants to the products, any desorption included, in eV", "methods_and_checks": [{"for": ["at neighbouring atoms of two dimers in one row (Si–Br and Si–H)"], "about": "Plane-wave PAW DFT on slabs in the DFT code, with no zero-point terms. A learned potential proposed the structures, r²SCAN+rVV10 converged them, and any other method is a single point on those. This sort of step missed our check against measurements. Against 6 measured barriers to the desorption of H₂ from Si, Ge and diamond, and of HCl and HBr from Ge, with zero-point terms added and the lowest of our mechanisms for each, r²SCAN+rVV10 was off by 0.33 eV on average (15% of their mean size), and too high in 4. On the same structures the error was 0.34 eV (15%) in HSE06-D3(BJ), 0.43 eV (19%) in rev-vdW-DF2, 0.49 eV (21%) in RPBE. Of 8 differences over 0.3 eV between those cases, r²SCAN+rVV10 had the right sign in 8, and was off by 0.63 eV (39%) on average. Most of the references rest on desorption peaks with an assumed prefactor, and are uncertain by about 15%. The largest misses, on diamond, are each for one mechanism. RPBE has no dispersion term, so can put a state that dispersion binds, as it does a large adsorbed molecule, far too high. The methods' agreement is therefore also counted without it."}, {"for": ["at the two atoms of one dimer (Si–Br and Si–H)"], "about": "Plane-wave PAW DFT on slabs in the DFT code, with no zero-point terms. A learned potential proposed the structures, r²SCAN+rVV10 converged them, and any other method is a single point on those. This sort of step missed our check against measurements. Against 6 measured barriers to the desorption of H₂ from Si, Ge and diamond, and of HCl and HBr from Ge, with zero-point terms added and the lowest of our mechanisms for each, r²SCAN+rVV10 was off by 0.33 eV on average (15% of their mean size), and too high in 4. On the same structures the error was 0.34 eV (15%) in HSE06-D3(BJ), 0.43 eV (19%) in rev-vdW-DF2, 0.49 eV (21%) in RPBE. Of 8 differences over 0.3 eV between those cases, r²SCAN+rVV10 had the right sign in 8, and was off by 0.63 eV (39%) on average. Most of the references rest on desorption peaks with an assumed prefactor, and are uncertain by about 15%. The largest misses, on diamond, are each for one mechanism. RPBE has no dispersion term, so can put a state that dispersion binds, as it does a large adsorbed molecule, far too high. The methods' agreement is therefore also counted without it. A value “on a cluster” is a hybrid's on the slab, corrected to the named method on a cluster that is cut from it, and so isn't independent of that hybrid's."}], "members": [{"member": "at neighbouring atoms of two dimers in one row (Si–Br and Si–H)", "r²SCAN+rVV10": 3.23, "HSE06-D3(BJ)": 3.27, "rev-vdW-DF2": 3.17, "RPBE": 2.79}, {"member": "at the two atoms of one dimer (Si–Br and Si–H)", "note": "Its own record lists a doubt.", "r²SCAN+rVV10": 3.15, "CCSD(T) on a cluster": 3.1, "HSE06-D3(BJ)": 3.15, "rev-vdW-DF2": 2.89, "RPBE": 2.68, "ωB97M-V on a cluster": 3.21}], "agreement": {"margin": 0.03, "all methods but RPBE and CCSD(T) on a cluster and ωB97M-V on a cluster": {"on_each_member's_sign": {"agree": 2, "disagree": 0}, "on_each_pair's_order": {"agree": 1, "disagree": 0}}, "all methods": {"on_each_member's_sign": {"agree": 2, "disagree": 0}, "on_each_pair's_order": {"agree": 1, "disagree": 0}}, "HSE06-D3(BJ) against r²SCAN+rVV10": {"on_each_member's_sign": {"agree": 2, "disagree": 0}, "on_each_pair's_order": {"agree": 1, "disagree": 0}, "mean_difference": 0.02, "mean_absolute_difference_as_percent_of_the_mean_size": 0.6, "mean_absolute_difference_in_changes_between_members_as_percent_of_their_mean_size": 50.0}, "rev-vdW-DF2 against r²SCAN+rVV10": {"on_each_member's_sign": {"agree": 2, "disagree": 0}, "on_each_pair's_order": {"agree": 1, "disagree": 0}, "mean_difference": -0.16, "mean_absolute_difference_as_percent_of_the_mean_size": 5.0, "mean_absolute_difference_in_changes_between_members_as_percent_of_their_mean_size": 250.0}, "RPBE against r²SCAN+rVV10": {"on_each_member's_sign": {"agree": 2, "disagree": 0}, "on_each_pair's_order": {"agree": 1, "disagree": 0}, "mean_difference": -0.455, "mean_absolute_difference_as_percent_of_the_mean_size": 14.3, "mean_absolute_difference_in_changes_between_members_as_percent_of_their_mean_size": 37.5}}}, {"quantity": "the reaction energy, in eV", "methods_and_checks": [{"for": ["at neighbouring atoms of two dimers in one row (Si–Br and Si–H)"], "about": "Plane-wave PAW DFT on slabs in the DFT code, with no zero-point terms. A learned potential proposed the structures, r²SCAN+rVV10 converged them, and any other method is a single point on those. This sort of step missed our check against measurements. Against 6 measured barriers to the desorption of H₂ from Si, Ge and diamond, and of HCl and HBr from Ge, with zero-point terms added and the lowest of our mechanisms for each, r²SCAN+rVV10 was off by 0.33 eV on average (15% of their mean size), and too high in 4. On the same structures the error was 0.34 eV (15%) in HSE06-D3(BJ), 0.43 eV (19%) in rev-vdW-DF2, 0.49 eV (21%) in RPBE. Of 8 differences over 0.3 eV between those cases, r²SCAN+rVV10 had the right sign in 8, and was off by 0.63 eV (39%) on average. Most of the references rest on desorption peaks with an assumed prefactor, and are uncertain by about 15%. The largest misses, on diamond, are each for one mechanism. RPBE has no dispersion term, so can put a state that dispersion binds, as it does a large adsorbed molecule, far too high. The methods' agreement is therefore also counted without it."}, {"for": ["at the two atoms of one dimer (Si–Br and Si–H)"], "about": "Plane-wave PAW DFT on slabs in the DFT code, with no zero-point terms. A learned potential proposed the structures, r²SCAN+rVV10 converged them, and any other method is a single point on those. This sort of step missed our check against measurements. Against 6 measured barriers to the desorption of H₂ from Si, Ge and diamond, and of HCl and HBr from Ge, with zero-point terms added and the lowest of our mechanisms for each, r²SCAN+rVV10 was off by 0.33 eV on average (15% of their mean size), and too high in 4. On the same structures the error was 0.34 eV (15%) in HSE06-D3(BJ), 0.43 eV (19%) in rev-vdW-DF2, 0.49 eV (21%) in RPBE. Of 8 differences over 0.3 eV between those cases, r²SCAN+rVV10 had the right sign in 8, and was off by 0.63 eV (39%) on average. Most of the references rest on desorption peaks with an assumed prefactor, and are uncertain by about 15%. The largest misses, on diamond, are each for one mechanism. RPBE has no dispersion term, so can put a state that dispersion binds, as it does a large adsorbed molecule, far too high. The methods' agreement is therefore also counted without it. A value “on a cluster” is a hybrid's on the slab, corrected to the named method on a cluster that is cut from it, and so isn't independent of that hybrid's."}], "members": [{"member": "at neighbouring atoms of two dimers in one row (Si–Br and Si–H)", "r²SCAN+rVV10": 3.23, "HSE06-D3(BJ)": 3.27, "rev-vdW-DF2": 3.17, "RPBE": 2.79}, {"member": "at the two atoms of one dimer (Si–Br and Si–H)", "note": "Its own record lists a doubt.", "r²SCAN+rVV10": 3.15, "CCSD(T) on a cluster": 3.1, "HSE06-D3(BJ)": 3.15, "rev-vdW-DF2": 2.89, "RPBE": 2.55, "ωB97M-V on a cluster": 3.21}], "agreement": {"margin": 0.03, "all methods but RPBE and CCSD(T) on a cluster and ωB97M-V on a cluster": {"on_each_member's_sign": {"agree": 2, "disagree": 0}, "on_each_pair's_order": {"agree": 1, "disagree": 0}}, "all methods": {"on_each_member's_sign": {"agree": 2, "disagree": 0}, "on_each_pair's_order": {"agree": 1, "disagree": 0}}, "HSE06-D3(BJ) against r²SCAN+rVV10": {"on_each_member's_sign": {"agree": 2, "disagree": 0}, "on_each_pair's_order": {"agree": 1, "disagree": 0}, "mean_difference": 0.02, "mean_absolute_difference_as_percent_of_the_mean_size": 0.6, "mean_absolute_difference_in_changes_between_members_as_percent_of_their_mean_size": 50.0}, "rev-vdW-DF2 against r²SCAN+rVV10": {"on_each_member's_sign": {"agree": 2, "disagree": 0}, "on_each_pair's_order": {"agree": 1, "disagree": 0}, "mean_difference": -0.16, "mean_absolute_difference_as_percent_of_the_mean_size": 5.0, "mean_absolute_difference_in_changes_between_members_as_percent_of_their_mean_size": 250.0}, "RPBE against r²SCAN+rVV10": {"on_each_member's_sign": {"agree": 2, "disagree": 0}, "on_each_pair's_order": {"agree": 1, "disagree": 0}, "mean_difference": -0.52, "mean_absolute_difference_as_percent_of_the_mean_size": 16.3, "mean_absolute_difference_in_changes_between_members_as_percent_of_their_mean_size": 200.0}}}]}